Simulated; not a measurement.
{"formula": "C18H12", "space_group": "P2_1/c", "property": "electric field gradients and quadrupole couplings", "method": {"name": "r²SCAN+rVV10", "program": "dft", "known_error": "In our tests on 74 crystals, 83 quadrupole couplings of various elements lay typically 10% from the measured ones, and within 25% four times in five, though small ones can be far off."}, "notes": ["The gradients are for atoms at rest. Vzz is the tensor's principal value of largest size. A coupling is the size of eQVzz/h, for the isotope's tabulated quadrupole moment Q (Stone, IAEA, INDC(NDS)-0833, 2021). A site's number counts its element's sites in the structure's order.", "Our tests had no ²H. Where water or a CH₃, NH₃ or NH₄ group turns, a measured coupling is an average, and can be far smaller."], "caution": "The crystal's structure or ground state is in some doubt; see the notes after the results.", "structure": {"cell": {"a": 11.647, "b": 6.378, "c": 7.698, "beta": 91.25}, "sites": [["C", "4e", 0.0526, 0.0486, 0.5012], ["C", "4e", 0.0769, 0.2566, 0.4338], ["C", "4e", 0.1641, 0.5323, 0.07], ["C", "4e", 0.19, 0.1983, 0.9561], ["C", "4e", 0.1987, 0.7154, 0.1533], ["C", "4e", 0.247, 0.1262, 0.5404], ["C", "4e", 0.3141, 0.7399, 0.2045], ["C", "4e", 0.361, 0.1017, 0.5908], ["C", "4e", 0.3944, 0.584, 0.1737], ["H", "4e", 0.0148, 0.1399, 0.8737], ["H", "4e", 0.1401, 0.6586, 0.682], ["H", "4e", 0.2323, 0.055, 0.9185], ["H", "4e", 0.3398, 0.6174, 0.7713], ["H", "4e", 0.423, 0.2242, 0.565], ["H", "4e", 0.4833, 0.6066, 0.2139]], "relaxed_in": "r²SCAN+rVV10", "starting_structure": "a measured one from the Crystallography Open Database"}, "values": {"sites": {"C1": {"Vzz_1e21_V_per_m2": 2.89, "asymmetry": 0.43}, "C2": {"Vzz_1e21_V_per_m2": 2.34, "asymmetry": 0.59}, "C3": {"Vzz_1e21_V_per_m2": 2.2, "asymmetry": 0.62}, "C4": {"Vzz_1e21_V_per_m2": 3.35, "asymmetry": 0.35}, "C5": {"Vzz_1e21_V_per_m2": 3.01, "asymmetry": 0.05}, "C6": {"Vzz_1e21_V_per_m2": 2.8, "asymmetry": 0.27}, "C7": {"Vzz_1e21_V_per_m2": 2.74, "asymmetry": 0.1}, "C8": {"Vzz_1e21_V_per_m2": 2.7, "asymmetry": 0.19}, "C9": {"Vzz_1e21_V_per_m2": 2.92, "asymmetry": 0.16}, "H1": {"Vzz_1e21_V_per_m2": 3.04, "asymmetry": 0.07, "Vzz_axis": "towards a neighbouring C", "isotope": "2H", "quadrupole_coupling_size_MHz": 0.21, "highest_NQR_line_MHz": 0.161}, "H2": {"Vzz_1e21_V_per_m2": 2.94, "asymmetry": 0.07, "Vzz_axis": "towards a neighbouring C", "isotope": "2H", "quadrupole_coupling_size_MHz": 0.204, "highest_NQR_line_MHz": 0.156}, "H3": {"Vzz_1e21_V_per_m2": 2.89, "asymmetry": 0.03, "Vzz_axis": "towards a neighbouring C", "isotope": "2H", "quadrupole_coupling_size_MHz": 0.2, "highest_NQR_line_MHz": 0.152}, "H4": {"Vzz_1e21_V_per_m2": 2.88, "asymmetry": 0.07, "Vzz_axis": "towards a neighbouring C", "isotope": "2H", "quadrupole_coupling_size_MHz": 0.199, "highest_NQR_line_MHz": 0.153}, "H5": {"Vzz_1e21_V_per_m2": 2.88, "asymmetry": 0.05, "Vzz_axis": "towards a neighbouring C", "isotope": "2H", "quadrupole_coupling_size_MHz": 0.199, "highest_NQR_line_MHz": 0.152}, "H6": {"Vzz_1e21_V_per_m2": 2.91, "asymmetry": 0.06, "Vzz_axis": "towards a neighbouring C", "isotope": "2H", "quadrupole_coupling_size_MHz": 0.201, "highest_NQR_line_MHz": 0.154}}}, "ground_state": {"method": "r²SCAN+rVV10", "program": "dft", "energy_above_hull_meV_per_atom": 199, "magnetic_order": "none"}, "notes_on_the_results": {"notes": ["The remaining notes are on the crystal's structure and ground state.", "Its volume ends 7% smaller and its cell's c ends 7% shorter than in the measured structure from which it began. The calculation leaves out thermal and zero-point expansion.", "Another structure of this formula, one from the Materials Project in space group C2/c, whose strongest bonds, judged by their lengths, form chains, lies 51 meV per atom below the crystal.", "In our tests on crystals of molecules, so narrow a gap in r²SCAN+rVV10 was typically 25 to 40% narrower than HSE06's, which may itself be too narrow."]}, "run_times": {"this_property": ["r²SCAN+rVV10 single point with electric field gradients (60 atoms, 72 k-points): 17 s on 16 vCPUs (Intel Xeon)."]}}